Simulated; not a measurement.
{"formula": "SrCo2Ge2", "space_group": "I4/mmm", "property": "surface energy and work function", "of": {"face": "(1 0 1)", "termination": "Ge, with Co at 0.42 Å beneath it as cut"}, "method": {"name": "r²SCAN on a slab", "program": "dft", "known_error": "In our r²SCAN tests on four faces of Fe and Ni, work functions were 0.25 to 1.0 eV too low, and Fe's mean surface energy matched measurement; other magnets' are untested."}, "notes": ["The slab was started in the crystal's magnetic order, and no other was tried at the face.", "The surface stress is rough: in our test on one face of a metal, it went from 0.8 to 1.9 N/m with the mesh and the thickness.", "The moments are sizes, for each element's outermost atoms, however deep those lie. Each is within a sphere whose radius is about 0.4 of its atom's shortest bond, so a change in that bond at the face changes the value by that alone.", "The cut breaks 17.1 Sr–Ge (3.25 to 3.27 Å), 8.5 Co–Co (2.89 to 2.90 Å), 8.5 Co–Ge (2.36 Å) and 8.5 Sr–Co (3.37 Å) bonds per nm², for the two new faces together.", "The slab is bare and stoichiometric. A learned potential (PET-OMat) chose its cut and starting positions, from which r²SCAN relaxed it. A reconstruction may have been missed, and no other thickness was tried.", "The remaining notes are on the crystal's structure and ground state.", "r²SCAN can give a metal moments that are too large, or that the real one lacks, and can choose the wrong order."], "caution": "The crystal's structure or ground state is in some doubt; see the notes after the results.", "structure": {"cell": {"a": 4.095, "c": 10.686}, "sites": [["Sr", "2a", 0, 0, 0], ["Co", "4d", 0, 0.5, 0.25], ["Ge", "4e", 0, 0, 0.3599]], "relaxed_in": "r²SCAN", "starting_structure": "a calculated one from the Materials Project", "slab": {"atoms": 30, "thickness_A": 11.5, "surface_cell": {"a": 6.08, "b": 8.19, "gamma": 70.2}}}, "values": {"surface_energy_J_per_m2": 1.29, "work_function_eV": 4.32, "tensile_surface_stress_averaged_over_directions_N_per_m": 0.0, "outer_atoms_move_out_from_slab_middle_A": {"Ge": 0.1}, "moment_within_spheres_of_topmost_atoms_μB": {"Co": 1.56}, "their_moment_within_spheres_in_the_crystal_μB": {"Co": 1.34}}, "ground_state": {"method": "r²SCAN", "program": "dft", "energy_above_hull_meV_per_atom": 0, "magnetic_order": "antiferromagnetic"}, "notes_on_the_results": {"notes": ["Another cut of this face gives 1.3 J/m².", "The remaining notes are on the crystal's structure and ground state.", "In its magnetic order, a distortion strains the crystal by up to 0.3%, which is averaged out in the structure that is given."]}, "run_times": {"this_property": ["The learned potential PET-OMat, first guess at the structure, which DFT may not use (10 atoms): 10 s on 4 vCPUs (AMD EPYC).", "The learned potential PET-OMat, screening and relaxations of candidate slabs, 3 runs (at most 96 atoms): from 49 s (1 face) to 3.6 min (12 faces) on 16 vCPUs, summing to 5.3 min.", "r²SCAN relaxation in a fixed cell, 5 runs (spin-polarised, cell with vacuum): from 29 s (20 atoms, 49 k-points, 4 steps) to 5.6 min (30 atoms, 30 k-points, 8 steps) on 16 vCPUs (AMD EPYC), summing to 14 min.", "r²SCAN single point, 6 runs (spin-polarised): from 48 s (20 atoms, 100 k-points, cell with vacuum) to 4.8 min (30 atoms, 63 k-points, cell with vacuum) on 16 vCPUs, summing to 13 min.", "r²SCAN single point (10 atoms, 1,300 k-points, spin-polarised): 3.9 min on 4 vCPUs (Intel Xeon).", "r²SCAN single point (30 atoms, 63 k-points, spin-polarised, cell with vacuum): 7 s on one H100 GPU.", "Together these used 9.1 vCPU-hours and 7 s of an H100.", "These runs were for 5 cuts of its faces together."]}}